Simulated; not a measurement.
{"formula": "Ba8Sn4S15", "space_group": "Pca2_1", "property": "a calculation that gave no result", "of": "relaxed structure and ground state", "method": {"name": "vdW-DF-cx", "program": "VASP 6.6.1", "in_general": "The crystal is relaxed with density functional theory in VASP, a plane-wave PAW code, using vdW-DF-cx, a nonlocal van der Waals functional, with spin. DFT starts from a learned potential's guess (PET-MAD or PET-OMat) where that lies near the starting structure, and from the starting structure too where the guess goes far. A few collinear magnetic orders are tried wherever a moment survives, and the relaxation keeps the starting symmetry unless such an order lowers it. All this is at 0 K, for perfectly ordered crystals, without zero-point energy, spin–orbit coupling or a Hubbard U. VASP gives the energies, forces and stresses, and our own optimiser moves the atoms and the cell, with the stress corrected for the finite cutoff."}, "notes": ["Its times may leave out other runs that it had begun."], "structure": {"relaxed_in": null, "starting_structure": "a measured one from the Crystallography Open Database", "before_relaxation": {"space_group": "Pca2_1", "cell": {"a": 28.715, "b": 8.508, "c": 25.367}, "sites": [["Ba", "4a", 0.0126, 0.155, 0], ["Ba", "4a", 0.0182, 0.5545, 0.1428], ["Ba", "4a", 0.0201, 0.0617, 0.3128], ["Ba", "4a", 0.0239, 0.3533, 0.4631], ["Ba", "4a", 0.1069, 0.7438, 0.3759], ["Ba", "4a", 0.1172, 0.7947, 0.7213], ["Ba", "4a", 0.1237, 0.4208, 0.9069], ["Ba", "4a", 0.1281, 0.292, 0.7212], ["Ba", "4a", 0.1313, 0.9082, 0.1941], ["Ba", "4a", 0.1314, 0.9448, 0.5412], ["Ba", "4a", 0.1374, 0.394, 0.2546], ["Ba", "4a", 0.1377, 0.7536, 0.0368], ["Ba", "4a", 0.2237, 0.5648, 0.4554], ["Ba", "4a", 0.225, 0.084, 0.9904], ["Ba", "4a", 0.242, 0.4481, 0.1246], ["Ba", "4a", 0.248, 0.9487, 0.3218], ["Sn", "4a", 0.0038, 0.0591, 0.1528], ["Sn", "4a", 0.0069, 0.5638, 0.306], ["Sn", "4a", 0.1179, 0.3267, 0.0725], ["Sn", "4a", 0.122, 0.9118, 0.8902], ["Sn", "4a", 0.1266, 0.4293, 0.5622], ["Sn", "4a", 0.1437, 0.1656, 0.403], ["Sn", "4a", 0.2374, 0.4333, 0.8101], ["Sn", "4a", 0.2435, 0.9207, 0.6379], ["S", "4a", 0.019, 0.2703, 0.8754], ["S", "4a", 0.0418, 0.0651, 0.7185], ["S", "4a", 0.0433, 0.7652, 0.6038], ["S", "4a", 0.0449, 0.5318, 0.7425], ["S", "4a", 0.049, 0.8962, 0.0959], ["S", "4a", 0.0572, 0.7427, 0.8804], ["S", "4a", 0.0585, 0.493, 0.0175], ["S", "4a", 0.0601, 0.207, 0.201], ["S", "4a", 0.0618, 0.3917, 0.348], ["S", "4a", 0.0639, 0.257, 0.5784], ["S", "4a", 0.0655, 0.0273, 0.4373], ["S", "4a", 0.0646, 0.71, 0.2578], ["S", "4a", 0.1063, 0.6027, 0.4906], ["S", "4a", 0.114, 0.0793, 0.9661], ["S", "4a", 0.1334, 0.5503, 0.1401], ["S", "4a", 0.1372, 0.0476, 0.3097], ["S", "4a", 0.143, 0.0451, 0.8121], ["S", "4a", 0.154, 0.5554, 0.6393], ["S", "4a", 0.1642, 0.5537, 0.7987], ["S", "4a", 0.1698, 0.037, 0.6505], ["S", "4a", 0.1839, 0.4257, 0.015], ["S", "4a", 0.1883, 0.7699, 0.9224], ["S", "4a", 0.1893, 0.9266, 0.4327], ["S", "4a", 0.1919, 0.2851, 0.5299], ["S", "4a", 0.1932, 0.0919, 0.1142], ["S", "4a", 0.199, 0.6047, 0.3312], ["S", "4a", 0.2326, 0.2789, 0.8884], ["S", "4a", 0.235, 0.7611, 0.2101], ["S", "4a", 0.2425, 0.7746, 0.5566], ["S", "4a", 0.2443, 0.267, 0.2382]]}}, "notes_on_the_results": {"notes": ["It was stopped before it finished."]}, "run_times": {"this_calculation": ["The learned potential PET-MAD, first guess at the structure, which DFT may not use (216 atoms): 28 s on 4 vCPUs (Intel Xeon).", "VASP, vdW-DF-cx single point (216 atoms, 3 k-points, spin-polarised, light settings): 4.5 h on 32 vCPUs (AMD EPYC).", "The learned potential PET-OMat, finite-difference Hessian to precondition DFT's relaxation (216 atoms): 2.9 min on 4 vCPUs (AMD EPYC).", "VASP, vdW-DF-cx relaxation, unfinished (216 atoms, 3 k-points): 10 h on 32 vCPUs (AMD EPYC).", "Together these used 463 vCPU-hours."]}}